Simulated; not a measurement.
{"formula": "Au3In2Sb", "space_group": "Cmcm", "property": "band gap", "method": {"name": "HSE06, without phonons or spin–orbit coupling, but for the values that name the coupling", "program": "dft", "known_error": "In our tests HSE06 closed several narrow gaps, of up to 0.3 eV, and an optical one of 0.75 eV. A zero can also be false where the real crystal has a lower symmetry."}, "structure": {"cell": {"a": 13.005, "b": 7.475, "c": 5.62}, "sites": [["Au", "4a", 0, 0, 0], ["Au", "8e", 0.3329, 0, 0], ["In", "8g", 0.1687, 0.1645, 0.25], ["Sb", "4c", 0, 0.6746, 0.25]], "relaxed_in": "r²SCAN", "starting_structure": "a calculated one from the Alexandria database"}, "values": {"band_gap_eV": 0.0, "band_gap_with_spin_orbit_eV": 0.0}, "ground_state": {"method": "r²SCAN", "program": "dft", "energy_above_hull_meV_per_atom": 4, "band_gap_eV": 0.0, "band_gap_with_spin_orbit_eV": 0.0, "magnetic_order": "none"}, "notes_on_the_results": {"notes": ["When HSE06 is made self-consistent with spin–orbit coupling, there is still no gap."]}, "run_times": {"this_property": ["HSE06 single point with band energies (12 atoms, 48 k-points, bands at 9 k-points): 32 s on 16 vCPUs (AMD EPYC).", "r²SCAN+SOC single point with band energies (12 atoms, 120 k-points, with a search for the band edges over many further k-points): 72 s on 16 vCPUs (AMD EPYC).", "HSE06+SOC single point with band energies (12 atoms, 48 k-points, bands at 4 k-points): 2.6 min on 32 vCPUs (AMD EPYC).", "Together these used 1.9 vCPU-hours."]}}